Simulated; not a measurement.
{"formula": "LaPd2ZnGa", "space_group": "I-4m2", "property": "electric field gradients and quadrupole couplings", "method": {"name": "r²SCAN", "program": "our DFT code", "known_error": "In our tests on 74 crystals, 83 quadrupole couplings of various elements lay typically 10% from the measured ones, and within 25% four times in five, though small ones can be far off."}, "notes": ["The gradients are for atoms at rest. Vzz is the tensor's principal value of largest size. A coupling is the size of eQVzz/h, for the isotope's tabulated quadrupole moment Q (Stone, IAEA, INDC(NDS)-0833, 2021).", "The gradient at Pd is what is left of large parts that cancel. In our repeats of gradients over 0.3 × 10²¹ V/m² that passed our other checks, our DFT code's and VASP's sizes differed by over a quarter at 3 of 36 sites of Pd and 12 of 55 of Pt."], "caution": "Some of these results are doubtful; see the notes after them.", "structure": {"cell": {"a": 4.256, "c": 10.873}, "sites": [["La", "2a", 0, 0, 0], ["Pd", "4e", 0, 0, 0.3764], ["Zn", "2c", 0, 0.5, 0.25], ["Ga", "2d", 0, 0.5, 0.75]], "relaxed_in": "r²SCAN", "starting_structure": "a calculated one from the Alexandria database"}, "values": {"sites": {"La": {"Vzz_1e21_V_per_m2": 7.05, "asymmetry": 0.0, "isotope": "139La", "quadrupole_coupling_size_MHz": 35.1, "highest_NQR_line_MHz": 7.53}, "Pd": {"Vzz_1e21_V_per_m2": -5.06, "asymmetry": 0.78, "isotope": "105Pd", "quadrupole_coupling_size_MHz": 80.8, "highest_NQR_line_MHz": 22.2}, "Zn": {"Vzz_1e21_V_per_m2": 0.95, "asymmetry": 0.0, "isotope": "67Zn", "quadrupole_coupling_size_MHz": 2.82, "highest_NQR_line_MHz": 0.845}, "Ga": {"Vzz_1e21_V_per_m2": -2.82, "asymmetry": 0.0, "Vzz_axis": "along c", "isotope": "69Ga", "quadrupole_coupling_size_MHz": 11.7, "highest_NQR_line_MHz": 5.83}}}, "ground_state": {"method": "r²SCAN", "program": "our DFT code", "energy_above_hull_meV_per_atom": 55, "magnetic_order": "none"}, "notes_on_the_results": {"notes": ["At Ga, a coarser mesh of k-points changes the gradient by 6%.", "By Löwdin's projections, Ga's p orbital along the axis of Vzz holds 0.83 electrons, and the two across it 0.83 each on average. These counts move charge from anions to cations, so they compare only between sites with like neighbours, and to about 0.03 electron. In our tests an imbalance of under 0.2 electron followed the gradient poorly.", "At La, Pd and Zn, a coarser mesh of k-points may change the gradient by up to a quarter, or by 0.04 × 10²¹ V/m² where it is small."]}, "run_times": {"this_property": ["Our DFT code, r²SCAN single point with electric field gradients, 2 runs (5 atoms): 19 s (1,944 k-points) and 38 s (4,000 k-points) on 4 vCPUs (AMD EPYC).", "Our DFT code, r²SCAN single point (5 atoms, 864 k-points): 13 s on 4 vCPUs (AMD EPYC).", "Together these used 4.7 vCPU-minutes."]}}